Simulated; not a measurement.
{"formula": "SrTe3O8", "space_group": "P4_2/m", "property": "refractive index and optical absorption", "method": {"name": "r²SCAN by independent particles, moved to HSE06's gap, without excitons, local fields, phonons or spin–orbit coupling", "program": "dft", "known_error": "In our tests on 54 crystals with direct gaps over 1.2 eV, it missed the refractive index measured below the gap by 3% on average, while Abbe numbers were about a quarter too high, and absorption near the edge was often only half the measured."}, "notes": ["If p, d or f levels of Te form a band edge, spin–orbit coupling mixes them, which can brighten a weak or forbidden transition, though not one that parity forbids.", "The onsets share the error of HSE06's gap. In our tests on 150 semiconductors to which it gave 1 to 4 eV, HSE06 missed the measured gap by 0.3 eV on average, and was up to about 1 eV too narrow in ionic ones.", "The remaining notes are on the crystal's structure and ground state.", "The gap in r²SCAN is typically 20 to 30% too narrow, by our tests."], "values": {"refractive_index_at_long_wavelengths": 2.14, "electronic_permittivity": 4.58, "refractive_index_at_589_nm": 2.21, "refractive_index_at_589_nm_by_polarisation": {"across c": 2.13, "along c": 2.36}, "birefringence_at_long_wavelengths": 0.187, "birefringence_at_589_nm": 0.229, "abbe_number": 21, "onset_of_direct_absorption_at_1_per_μm_eV": 3.9, "onset_above_band_gap_eV": 0.18, "onset_of_direct_absorption_at_10_per_μm_eV": 4.11, "direct_absorption_at_589_nm_per_μm": 0, "efficiency_of_an_ideal_solar_cell_0.5_μm_thick_by_direct_absorption_percent": 0.1}, "structure": {"cell": {"a": 6.87, "c": 6.776}, "sites": [["Sr", "2e", 0, 0, 0.25], ["Te", "2c", 0, 0.5, 0], ["Te", "4j", 0.436, 0.2169, 0], ["O", "4j", 0.119, 0.2453, 0], ["O", "4j", 0.3231, 0.9541, 0], ["O", "8k", 0.1852, 0.5901, 0.1947]], "relaxed_in": "r²SCAN", "starting_structure": "a measured one from the Crystallography Open Database"}, "ground_state": {"method": "r²SCAN", "program": "dft", "energy_above_hull_meV_per_atom": 0, "magnetic_order": "none"}, "notes_on_the_results": {"notes": ["Every transition is moved up by 0.73 eV, which makes the least direct gap 3.76 eV, as in HSE06. The band gap in HSE06 is 3.72 eV, and without phonons nothing is absorbed between the two.", "The transition across r²SCAN's least direct gap, at R, is forbidden or nearly so: its Kane energy 2|p|²/m is under 0.01 eV. The first transition at that point whose mean Kane energy is 1 eV or more lies 0.28 eV higher.", "The polarisations' onsets lie close together: their spread, from where one reaches 1 per μm to where all do, is 0.04 eV.", "Up to 11 eV, the mean ε₂, smoothed, has 5 peaks, of which the lowest in energy and the most prominent are 3.4 at 4.4 eV, 4.0 at 5.6 eV, 5.0 at 6.5 eV and 4.8 at 8.0 eV."]}, "run_times": {"this_property": ["HSE06 single point with band energies (24 atoms, 36 k-points, bands at 1 k-point): 28 s on 16 vCPUs (AMD EPYC).", "r²SCAN single point with independent-particle optics, 2 runs (24 atoms, 48 k-points): 17 s (1 k-point for the optics, 48 empty bands) and 7.0 min (80 empty bands) on 4 vCPUs (AMD EPYC).", "Together these used 37 vCPU-minutes."]}}